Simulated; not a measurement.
{"formula": "Cs3PaNp2S6", "space_group": "C2/m", "property": "Mössbauer parameters", "of": {"nucleus": "237Np"}, "method": {"name": "r²SCAN+rVV10", "program": "dft", "known_error": "In our tests its isomer shifts missed 6 measured ones by 6 mm/s on average, of a range of 92."}, "notes": ["The parameters are for atoms at rest. They are calculated with harder PAW data than usual. Velocities are for the γ ray of 59.54 keV. The coupling is eQVzz, for the ground level's tabulated quadrupole moment Q of +3886 mb (Stone, IAEA, INDC(NDS)-0833, 2021).", "The isomer shift is against NpAl₂, from the density at the nucleus by a straight line that is fitted to the measured shifts of 6 sites. So few sites, of which only one is in a metal, make the known error itself unsure. The one of Np(VI) was missed by 16 mm/s when it was left out of the fit. We haven't compared this nucleus's calculated couplings with measured ones.", "Spin–orbit coupling is left out, which can move the gradients at and beside Pa and Np. In our tests it moved some heavy elements' by next to nothing, and Bi's in Bi₂Se₃ by over half.", "The gradients are those of the magnetic state, whose order, uneven filling of the orbitals or slight distortion can give a site a gradient or an asymmetry that the structure's symmetry forbids.", "The remaining notes are on the crystal's structure and ground state.", "Few compounds of Pa have been made, so a missing competing phase is likelier than usual.", "A partly filled 5f shell has several states in r²SCAN, and a calculation can end in one that is up to 0.1 eV per atom above the lowest, with another gap and another ranking of the magnetic orders.", "The ground state's moments on protactinium and neptunium are the spins alone, without the orbital moments that spin–orbit coupling brings. The real moments on protactinium and neptunium, and their order, may be quite different, or they may vanish.", "r²SCAN puts the filled 5f levels of protactinium and neptunium too high and the empty ones too low, which can close a gap.", "r²SCAN+rVV10 can give a metal moments that are too large, or that the real one lacks, and can choose the wrong order."], "values": {"sites": {"Np": {"isomer_shift_mm_per_s": 23, "quadrupole_coupling_mm_per_s": null}}}, "structure": {"cell": {"a": 7.154, "b": 12.408, "c": 8.404, "beta": 106.4}, "sites": [["Cs", "2a", 0, 0, 0], ["Cs", "4g", 0, 0.3313, 0], ["Pa", "2d", 0, 0.5, 0.5], ["Np", "4h", 0, 0.1668, 0.5], ["S", "4i", 0.2378, 0, 0.6879], ["S", "8j", 0.2259, 0.3367, 0.6868]], "relaxed_in": "r²SCAN+rVV10", "starting_structure": "a calculated one from the Alexandria database"}, "ground_state": {"method": "r²SCAN+rVV10", "program": "dft", "energy_above_hull_meV_per_atom": 9, "magnetic_order": "antiferromagnetic"}, "notes_on_the_results": {"notes": ["At Np the calculation gives a quadrupole coupling eQVzz of +24.93 mm/s, from Vzz = +12.7 at 56° to its shortest bond (to S) and η = 0.29, with Vzz in 10²¹ V/m².", "No quadrupole coupling is given as a value, since the f shell may be partly filled, and this calculation can't be relied on for which of its orbitals are filled.", "No hyperfine field is given, since at Np it usually comes mostly from the 5f electrons' orbital moment, which needs spin–orbit coupling."]}, "run_times": {"this_property": ["r²SCAN+rVV10 single point with electric field gradients, 2 runs (24 atoms, spin-polarised, 800 eV cutoff): 7.7 min (147 k-points) and 35 min (324 k-points) on 32 vCPUs."]}}